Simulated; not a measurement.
{"formula": "Sr3Fe3Nb0.8Sb0.2Si2O14", "space_group": "P321", "property": "random alloy", "of": {"alloy": "Sr3Fe3Nb1-xSbxSi2O14", "x": 0.2}, "method": {"name": "r²SCAN+U (U = 2.5 eV on Fe) on a special quasirandom cell of 115 atoms, at 0 K and without the entropy of mixing; the gap is HSE06's without spin–orbit coupling, from that cell's highest filled level to its lowest empty one", "program": "The DFT code, and icet 4.0 for the arrangement", "known_error": "In our tests on 44 magnetic insulators of 3d metals, HSE06 missed the measured gap, mostly an edge of absorption, by 0.7 eV on average, and was usually too wide."}, "notes": ["The gap is that of one small arrangement, whose outermost levels may lie on a few atoms, so it can differ in a larger cell.", "In our tests two codes' mixing energies differed by up to 1.3 meV per atom, which here would be 0.19 eV in the interaction parameter.", "r²SCAN+U can choose the wrong magnetic order for an end member, or give one to a crystal that really has none.", "Spin–orbit coupling is left out, which may narrow the gap.", "The cell holds a single Sb atom, so it shows an isolated impurity and no clusters.", "The distances are means over each shared site's 6 nearest atoms."], "values": {"band_gap_eV": 4.09, "mixing_energy_meV_per_atom": -0.1, "interaction_parameter_eV_per_shared_site": -0.014, "formation_energy_eV_per_atom": -2.752, "net_spin_moment_μB_per_atom": 0.22, "mean_sizes_of_spin_moments_in_atomic_spheres_μB": {"Fe": 3.82, "O": 0.1}, "density_g_per_cm3": 4.35, "volume_Å3_per_atom": 13.42, "volume_above_vegards_law_percent": 0.0, "mean_nearest_neighbour_distances_Å": {"Nb–O": 1.99, "Sb–O": 1.98}}, "structure": {"cell": {"a": 8.322, "c": 5.146}, "sites": [["Sr", "3e", 0.4306, 0, 0], ["Fe", "3f", 0.7519, 0, 0.5], [{"Nb": 0.8, "Sb": 0.2}, "1a", 0, 0, 0], ["Si", "2d", "1/3", "2/3", 0.4609], ["O", "2d", "1/3", "2/3", 0.7719], ["O", "6g", 0.085, 0.2189, 0.7696], ["O", "6g", 0.1671, 0.6925, 0.3294]], "relaxed_in": "r²SCAN+U", "starting_structure": "one between the relaxed Sr3Fe3NbSi2O14 and Sr3Fe3SbSi2O14, both begun in the structure of Sr3Fe3NbSi2O14, which is a calculated one from the Materials Cloud three-dimensional crystals database, as copied in the data set Massive Atomic Diversity"}, "ground_state": {"method": "r²SCAN+U", "program": "dft", "energy_above_hull_meV_per_atom": 10}, "notes_on_the_results": {"notes": ["Among measured and predicted phases the hull is of SrSiO3 (C2/c), Fe2O3 (R-3c), Sr2Nb2O7 (Cmc2_1) and Sr2Sb2O7 (Imma), and lies 10 meV per atom below the end members in this structure, from which the mixing energy is taken.", "The cell's spins were started in the ferrimagnetic order that was found for Sr3Fe3NbSi2O14, but any on Sb as they lie in Sr3Fe3SbSi2O14. No other start was tried, so a lower state may exist, and a real alloy's spins may be disordered. The mixing energy is taken from each end member's own lowest state, which for Sr3Fe3SbSi2O14 is ferrimagnetic.", "Of its spins, 5 of the 15 on Fe ended against the net moment, and none had turned over.", "The structure is the supercell's average, in Sr3Fe3NbSi2O14's symmetry, and the atoms lie up to 0.06 Å from its sites. A learned potential took the relaxation's first steps, and DFT finished it.", "The formation energy is relative to fcc Sr (ferromagnetic in r²SCAN, unlike the real metal; the moments lower that metal by about 8 meV per Sr atom), Fe's fitted energy, bcc Nb, rhombohedral Sb, diamond Si and O₂'s fitted energy."]}, "run_times": {"this_property": ["The learned potential PET-OMat, first guess at the structure, which DFT may not use, 2 runs (23 atoms): 10 to 13 s each on 4 vCPUs (AMD EPYC).", "r²SCAN+U single point, 7 runs (23 atoms): from 13 s (36 k-points, light settings) to 32 s (36 k-points, spin-polarised) on 4 vCPUs (AMD EPYC), summing to 2.9 min.", "r²SCAN+U single point, 10 runs (spin-polarised): from 19 s (23 atoms, 175 k-points) to 79 s (46 atoms, 100 k-points) on 16 vCPUs, summing to 6.6 min.", "r²SCAN+U relaxation, 3 runs (spin-polarised, 5 steps): from 11 s (23 atoms, 36 k-points) to 80 s (23 atoms, 200 k-points) on 16 vCPUs (AMD EPYC), summing to 2.3 min.", "r²SCAN+U single point with band energies, 2 runs (23 atoms, 200 k-points, spin-polarised): 80 s (bands at 41 k-points) and 85 s (bands at 90 k-points) on 16 vCPUs (AMD EPYC).", "r²SCAN+U single point, 7 runs (23 atoms): from 15 s (36 k-points, light settings) to 32 s (36 k-points, spin-polarised, light settings) on 4 vCPUs (AMD EPYC), summing to 3.1 min.", "r²SCAN+U single point, 11 runs (spin-polarised): from 11 s (46 atoms, 18 k-points, light settings) to 6.9 min (115 atoms, 36 k-points) on 16 vCPUs (AMD EPYC), summing to 13 min.", "r²SCAN+U relaxation, 2 runs (spin-polarised, 5 steps): 13 s (23 atoms, 36 k-points) and 3.1 min (115 atoms, 9 k-points) on 16 vCPUs (AMD EPYC).", "r²SCAN+U single point with band energies, 4 runs (spin-polarised): from 69 s (23 atoms, 288 k-points, bands at 41 k-points) to 13 min (115 atoms, 36 k-points, bands at 56 k-points) on 16 vCPUs (AMD EPYC), summing to 23 min.", "The learned potential PET-OMat, relaxations of the shaken end members, with the choice of their supercell (115 atoms): 70 s on 4 vCPUs (AMD EPYC).", "icet and the learned potential PET-OMat, search for a special quasirandom structure, and its relaxation to start DFT from (115 atoms): 44 s on 4 vCPUs (AMD EPYC).", "HSE06 single point with band energies (115 atoms, 4 k-points, bands at 2 k-points, spin-polarised): 4.3 min on 32 vCPUs (AMD EPYC).", "Together these used 16 vCPU-hours.", "Its runs, timed or not, include those on its pure end members."]}}